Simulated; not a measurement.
{"title": "Cl* + H* → HCl(g), at neighbouring atoms of two dimers in one row (Si–Cl and Sn–H) on otherwise H-covered Si(001)-2×1", "sort": "recombinative desorption", "process": "epitaxy on Si from the vapour, or its doping, pretreatment or contamination", "equation": "Cl* + H* → HCl(g)", "surface": "H-covered Si(001)-2×1: rows of dimers, eight to a cell. Each dangling bond bears H, except at the reacting site. The site is neighbouring atoms of two dimers in one row (Si and Sn), of which the first bears Cl and the second H. In the equation, * marks a group on the surface.", "series": [{"series": "recombinative desorption, as the site's atoms change (reaction: Cl* + H* → HCl(g); crystal: Si; face: (001)-2×1; cover of the other sites: H; site: neighbouring atoms of two dimers in one row)", "what_changes": "the site's atoms", "here": "at neighbouring atoms of two dimers in one row (Si–Cl and Sn–H)"}, {"series": "recombinative desorption, as the reaction changes (crystal: Si; face: (001)-2×1; cover of the other sites: H; site: neighbouring atoms of two dimers in one row; site's atoms: Si and Sn)", "what_changes": "the reaction", "here": "Cl* + H* → HCl(g), at neighbouring atoms of two dimers in one row (Si–Cl and Sn–H)"}, {"series": "recombinative desorption, as the site changes (reaction: Cl* + H* → HCl(g); crystal: Si; face: (001)-2×1; cover of the other sites: H; site's atoms: Si and Sn)", "what_changes": "the site", "here": "at neighbouring atoms of two dimers in one row (Si–Cl and Sn–H)"}, {"series": "recombinative desorption, as the cover of the other sites changes (reaction: Cl* + H* → HCl(g); crystal: Si; face: (001)-2×1; at neighbouring atoms of two dimers in one row (Si–Cl and Sn–H))", "what_changes": "the cover of the other sites", "here": "H"}], "method": {"slab": "The slab has 7 atomic layers, and was built at the bulk's r²SCAN+rVV10 lattice constants. Its lowest two layers are held, as is the underside's ending of H. The top's reconstruction and cover were chosen, and weren't tested against others. For this record DFT relaxed all but the 64 held atoms of the slab's 160 (SnSi₁₁₁H₄₇Cl), in a periodic cell of 15.37 by 15.37 Å at 90° (2.36 nm²) that is 25 Å high.", "dft": "Plane-wave PAW DFT in our DFT code, with a cutoff of 510 eV (around which the plane waves fade out), the single k-point (0.25, 0.25), Gaussian smearing of 0.02 eV and a dipole correction. Each gas is one molecule in a box, at the same cutoff. Structures were converged on r²SCAN+rVV10's own forces, to 0.03 eV/Å unless a doubt says otherwise, by our optimiser, in which a learned potential only chooses the next point. Each energy is then a single point with a search for lower electronic states, magnetic ones included. The values in HSE06-D3(BJ), rev-vdW-DF2 and RPBE are such single points on r²SCAN+rVV10's structures, and not those methods' own minima or saddles. RPBE has no dispersion term, so can put a state that dispersion binds, as it does a large adsorbed molecule, far too high.", "search": "Paths were searched with the potential PET-MAD (PET-MAD-S 1.6, learned from r²SCAN without spin), with D3(BJ) added. From 1 choice of reacting atoms it relaxed 95 poses with the bonds half made, tried to climb from 1 of them to saddles, and drove the bonds from 10 other starts, and found 8 paths, repeats included. One of the lowest paths was then tried in DFT. Each saddle has a negative curvature in DFT, and was followed down on both sides. A lower path, or another reaction altogether, may exist.", "clusters": "A value “on a cluster” is the slab's in HSE06-D3(BJ), plus the named method's less HSE06-D3(BJ)'s on H15ClSi8Sn, which is cut from each structure around the reacting atoms, with H on its 12 cut bonds. A gas is its own cluster. Those runs are our DFT code's, all-electron and scalar-relativistic, with the functionals in x2c-TZVPPall with added diffuse functions, and with no counterpoise correction. CCSD(T) is on restricted Hartree–Fock orbitals, with a frozen core and frozen natural orbitals, in x2c-TZVPPall, and MP2 adds the step to x2c-QZVPPall with diffuse functions, without extrapolating. Whatever the cluster leaves out, such as most of a molecule's binding by dispersion, stays the hybrid's. As a test of the cut, the change from r²SCAN+rVV10 to HSE06-D3(BJ) in the barrier differs by 0.01 eV between cluster and slab, or 0% of that value.", "zero_point_terms": "They are harmonic, from the vibrations of 11 atoms at and around the reacting bonds, with all the others held. Each is for r²SCAN+rVV10's own states, and needn't suit a method whose value is between others."}, "known_errors": ["This sort of step missed our check against measurements. Against 6 measured barriers to the desorption of H₂ from Si, Ge and diamond, and of HCl and HBr from Ge, with zero-point terms added and the lowest of our mechanisms for each, r²SCAN+rVV10 was off by 0.33 eV on average (15% of their mean size), and too high in 4. On the same structures the error was 0.34 eV (15%) in HSE06-D3(BJ), 0.43 eV (19%) in rev-vdW-DF2, 0.49 eV (21%) in RPBE. Of 8 differences over 0.3 eV between those cases, r²SCAN+rVV10 had the right sign in 8, and was off by 0.63 eV (39%) on average. Most of the references rest on desorption peaks with an assumed prefactor, and are uncertain by about 15%. The largest misses, on diamond, are each for one mechanism. ", "In 94 random steps of this kind, a second search with two to four times the tries found a path more than 0.1 eV lower, or one with no barrier, in 6, where barriers averaged 1.0 eV. Six slower ones hadn't ended, and neither search can find a mechanism that wasn't among its routes.", "On our structures, mostly of non-metals, VASP's single points repeated 133 of r²SCAN+rVV10's barriers to 0.008 eV on average (1% of their mean size), and 159 reaction energies to 0.012 eV (1%). A finer k-mesh moved such values by under 0.01 eV on average (under 1%), and by 0.17 eV at most.", "Energies are electronic ones, extrapolated to no smearing, with no zero-point, thermal or entropy terms and no spin–orbit coupling. They hold for this slab and coverage, and the slab's size wasn't varied for this case."], "doubts": ["Some of these results are doubtful; see the notes after them."], "reacting_bonds": {"site_and_mechanism": "the two groups join and leave", "bonds_to_form": ["Cl160–H159"], "bonds_to_break": ["Sn15–H159"], "bonds_free_to_break_or_stay": ["Si11–Cl160"]}, "outcome": "One saddle was found on the path. The path's largest rise is from the surface before the step to the products apart.", "values": [{"quantity": "barrier", "definition": "The energy of the saddle less that of the surface before the step.", "eV": {"r²SCAN+rVV10": 2.25, "CCSD(T) on a cluster": 2.31, "HSE06-D3(BJ)": 2.23, "rev-vdW-DF2": 1.93, "RPBE": 1.92, "ωB97M-V on a cluster": 2.36}, "agreement": "The slab's 3 methods with dispersion span 0.32 eV, or 14% of r²SCAN+rVV10's value.", "zero_point_term_to_add_eV": {"r²SCAN+rVV10": -0.02}}, {"quantity": "reverse barrier", "definition": "The energy of the saddle less that of the path's end.", "eV": {"r²SCAN+rVV10": 0.04, "CCSD(T) on a cluster": 0.04, "HSE06-D3(BJ)": 0.04, "rev-vdW-DF2": 0.03, "RPBE": 0.02, "ωB97M-V on a cluster": 0.04}, "agreement": "The slab's 3 methods with dispersion span 0.01 eV.", "zero_point_term_to_add_eV": {"r²SCAN+rVV10": -0.02}}, {"quantity": "largest rise", "definition": "Each method's own largest rise from one state to a later one, between the reactants and the products, among the states that it calculated. In r²SCAN+rVV10 it's from the surface before the step to the products apart.", "eV": {"r²SCAN+rVV10": 2.55, "CCSD(T) on a cluster": null, "HSE06-D3(BJ)": 2.55, "rev-vdW-DF2": 2.21, "RPBE": 1.92, "ωB97M-V on a cluster": 2.73}, "agreement": "The slab's 3 methods with dispersion span 0.34 eV, or 13% of r²SCAN+rVV10's value.", "zero_point_term_to_add_eV": {"r²SCAN+rVV10": -0.05}}, {"quantity": "reaction energy", "definition": "The energy of the products apart less that of the surface before the step. It's negative where the step releases energy. The surface after is the lowest of 3 relaxed forms.", "eV": {"r²SCAN+rVV10": 2.55, "CCSD(T) on a cluster": null, "HSE06-D3(BJ)": 2.55, "rev-vdW-DF2": 2.21, "RPBE": 1.89, "ωB97M-V on a cluster": 2.73}, "agreement": "The slab's 3 methods with dispersion agree on the sign, and span 0.34 eV, or 13% of r²SCAN+rVV10's value. RPBE, without dispersion, has the same sign as r²SCAN+rVV10.", "zero_point_term_to_add_eV": {"r²SCAN+rVV10": -0.05}}, {"quantity": "reaction energy before anything leaves", "definition": "The energy of the path's end less that of the surface before the step.", "eV": {"r²SCAN+rVV10": 2.21, "CCSD(T) on a cluster": 2.27, "HSE06-D3(BJ)": 2.19, "rev-vdW-DF2": 1.89, "RPBE": 1.9, "ωB97M-V on a cluster": 2.32}, "agreement": "The slab's 3 methods with dispersion agree on the sign, and span 0.32 eV, or 14% of r²SCAN+rVV10's value. RPBE, without dispersion, has the same sign as r²SCAN+rVV10.", "zero_point_term_to_add_eV": {"r²SCAN+rVV10": 0.0}}, {"quantity": "desorption energy of what leaves", "definition": "The energy of the products apart less that of the path's end. It includes the surface's relaxation afterwards, and no barrier to it was searched for.", "eV": {"r²SCAN+rVV10": 0.34, "CCSD(T) on a cluster": null, "HSE06-D3(BJ)": 0.36, "rev-vdW-DF2": 0.32, "RPBE": -0.01, "ωB97M-V on a cluster": 0.41}, "agreement": "The slab's 3 methods with dispersion agree on the sign, and span 0.04 eV, or 12% of r²SCAN+rVV10's value.", "zero_point_term_to_add_eV": {"r²SCAN+rVV10": -0.05}}], "rate_constants": {"about": "log₁₀ of rates in s⁻¹ over one saddle at one site, by harmonic transition-state theory. Each takes its method's energies, and r²SCAN+rVV10's quantum vibrations of the atoms that the zero-point terms cover, with those under 50 cm⁻¹ raised to that. The spread is that of the methods with dispersion. It isn't the whole error, since tunnelling, other paths, anharmonic motion and the other atoms' entropy are left out. None is given where a barrier is too low for the theory, or from a molecule that the method binds by under 3kT. They haven't been checked against measurements, and aren't rates of growth or etching.", "tables": [{"of": "From the surface before the step over the saddle. The products lie above this saddle, so the whole step can be far slower.", "rates": [{"celsius": 400, "log10_per_second": {"r²SCAN+rVV10": -2.5, "CCSD(T) on a cluster": -3.0, "HSE06-D3(BJ)": -2.3, "rev-vdW-DF2": -0.1, "RPBE": 0.0, "ωB97M-V on a cluster": -3.4}, "spread_in_decades": 3.3}, {"celsius": 600, "log10_per_second": {"r²SCAN+rVV10": 1.4, "CCSD(T) on a cluster": 1.1, "HSE06-D3(BJ)": 1.5, "rev-vdW-DF2": 3.3, "RPBE": 3.3, "ωB97M-V on a cluster": 0.8}, "spread_in_decades": 2.5}, {"celsius": 800, "log10_per_second": {"r²SCAN+rVV10": 3.9, "CCSD(T) on a cluster": 3.6, "HSE06-D3(BJ)": 4.0, "rev-vdW-DF2": 5.4, "RPBE": 5.4, "ωB97M-V on a cluster": 3.3}, "spread_in_decades": 2.1}, {"celsius": 1000, "log10_per_second": {"r²SCAN+rVV10": 5.6, "CCSD(T) on a cluster": 5.3, "HSE06-D3(BJ)": 5.7, "rev-vdW-DF2": 6.8, "RPBE": 6.9, "ωB97M-V on a cluster": 5.1}, "spread_in_decades": 1.7}]}]}, "notes": ["CCSD(T) on a cluster gave no energy for the surface after the step. Its T₁ diagnostic of 0.026 is too large for one reference to be trusted.", "HSE06-D3(BJ)'s values, and those on a cluster that build on them, are less sure, since the program warned of the saddle (dispersion reference change)."], "states": {"about": "All of these are r²SCAN+rVV10's, unless a key names another method. An atom's number is its place in the cell, and a bonded neighbour is any atom within about 1.3 times the sum of the covalent radii, which at a saddle can be a mere contact. Energies count from the surface before the step, with any arriving gas far away. An imaginary wavenumber is from DFT's curvature along a direction that the optimiser's model gave, so its size is a lower limit. Stiff vibrations are the harmonic ones above 1300 cm⁻¹, of the atoms around the reacting bonds alone. Bader's charges are left out where their basins were doubtful, and on a slab with covalent bonds between like atoms, where their signs can mislead. Löwdin's are on another scale, and are too positive by the electrons that their orbitals miss, as their mean shows. A slab's gap and edges are those of the whole thin slab at its k-points, surface states and underside included, so they aren't the material's own. Those points omit Γ, so they can overstate even the slab's gap, and serve only to compare states. Where a molecule has no bound empty level, its LUMO is a state of its box. The dipole is the whole cell's, and is positive where its positive end is on top.", "in_order": [{"state": "the surface before the step", "is": "a minimum", "energy_eV": 0.0, "lengths_Å": {"Cl160–H159": 3.89, "Sn15–H159": 1.71, "Si11–Cl160": 2.09}, "stiff_vibrations_per_cm": [1880, 2161, 2164], "bonded_neighbours_Å": {"Si11": "Cl160 2.09, Si23 2.33, Si27 2.33, Si12 2.41", "Sn15": "H159 1.71, Si27 2.57, Si31 2.57, Si16 2.63", "H159": "Sn15 1.71", "Cl160": "Si11 2.09"}, "loewdin_charges_e": {"Si11": 0.37, "Sn15": 0.29, "H159": -0.06, "Cl160": -0.25, "mean of all atoms": 0.04}, "gap_eV": {"r²SCAN+rVV10": 1.98, "HSE06-D3(BJ)": 2.44}, "band_edges_from_the_vacuum_eV": {"r²SCAN+rVV10": {"highest_filled": -5.46, "lowest_empty": -3.48}, "HSE06-D3(BJ)": {"highest_filled": -5.72, "lowest_empty": -3.28}}, "dipole_e_Å": 0.08}, {"state": "the path's start", "is": "a minimum", "energy_eV": 0.0, "lengths_Å": {"Cl160–H159": 3.9, "Sn15–H159": 1.71, "Si11–Cl160": 2.09}}, {"state": "the saddle", "is": "a saddle", "energy_eV": 2.25, "lengths_Å": {"Cl160–H159": 1.29, "Sn15–H159": 5.14, "Si11–Cl160": 2.76}, "angles_deg": {"Sn15–H159–Cl160": 44, "Si11–Cl160–H159": 93}, "imaginary_wavenumber_per_cm": 137, "stiff_vibrations_per_cm": [2132, 2156, 2890], "bonded_neighbours_Å": {"Si11": "Si27 2.29, Si23 2.31, Si12 2.39", "Sn15": "Si27 2.66, Si31 2.67, Si16 2.73", "H159": "Cl160 1.29", "Cl160": "H159 1.29"}, "loewdin_charges_e": {"Si11": 0.24, "Sn15": -0.05, "H159": 0.29, "Cl160": -0.03, "mean of all atoms": 0.04}, "gap_eV": {"r²SCAN+rVV10": 1.18, "HSE06-D3(BJ)": 1.53}, "dipole_e_Å": 0.33}, {"state": "the path's end", "is": "a minimum", "energy_eV": 2.21, "lengths_Å": {"Cl160–H159": 1.29, "Sn15–H159": 5.58, "Si11–Cl160": 2.67}, "stiff_vibrations_per_cm": [2132, 2158, 2792], "bonded_neighbours_Å": {"Si11": "Si27 2.29, Si23 2.31, Si12 2.39, Cl160 2.67", "Sn15": "Si27 2.66, Si31 2.67, Si16 2.73", "H159": "Cl160 1.29", "Cl160": "H159 1.29, Si11 2.67"}, "loewdin_charges_e": {"Si11": 0.25, "Sn15": -0.06, "H159": 0.28, "Cl160": -0.01, "mean of all atoms": 0.04}, "gap_eV": {"r²SCAN+rVV10": 1.27, "HSE06-D3(BJ)": 1.61}, "dipole_e_Å": 0.35}, {"state": "the surface after the step", "is": "a minimum", "stiff_vibrations_per_cm": [2137, 2163], "bonded_neighbours_Å": {"Si11": "Si27 2.27, Si23 2.30, Si12 2.39", "Sn15": "Si31 2.66, Si27 2.66, Si16 2.72"}, "loewdin_charges_e": {"Si11": 0.23, "Sn15": -0.01, "mean of all atoms": 0.04}, "gap_eV": {"r²SCAN+rVV10": 0.84, "HSE06-D3(BJ)": 1.17}, "band_edges_from_the_vacuum_eV": {"r²SCAN+rVV10": {"highest_filled": -5.1, "lowest_empty": -4.26}, "HSE06-D3(BJ)": {"highest_filled": -5.24, "lowest_empty": -4.07}}, "dipole_e_Å": 0.15}, {"state": "the leaving gas", "is": "a molecule of HCl", "lengths_Å": {"Cl160–H159": 1.28}, "stiff_vibrations_per_cm": [2970], "bonded_neighbours_Å": {"H159": "Cl160 1.28", "Cl160": "H159 1.28"}, "loewdin_charges_e": {"H159": 0.28, "Cl160": -0.19, "mean of all atoms": 0.05}, "homo_lumo_gap_eV": {"r²SCAN+rVV10": 7.77, "HSE06-D3(BJ)": 8.29}}]}, "structures": {"about": "Positions in Å of the reacting groups and the atoms that hold them, with the vacuum along +z. The slab is periodic in its plane, so two bonded atoms may be printed a cell apart. The minima and saddles are r²SCAN+rVV10's.", "the path's start": "Si11 8.41 7.63 14.94; Si12 10.82 7.68 14.98; Sn15 8.38 11.53 15.25; Si16 11.00 11.53 15.05; Si23 7.79 5.73 13.75; Si27 7.76 9.53 13.75; Si31 7.77 13.53 13.77; H159 7.75 11.54 16.84; Cl160 7.64 7.64 16.88", "the saddle": "Si11 8.49 7.71 14.56; Si12 10.85 7.70 14.94; Sn15 8.24 11.55 15.67; Si16 10.91 11.55 15.09; Si23 7.76 5.69 13.71; Si27 7.74 9.73 13.79; Si31 7.79 13.42 13.83; H159 6.48 6.84 16.77; Cl160 7.48 7.57 17.13", "the path's end": "Si11 8.49 7.71 14.57; Si12 10.86 7.70 14.94; Sn15 8.24 11.54 15.68; Si16 10.90 11.55 15.09; Si23 7.77 5.70 13.68; Si27 7.74 9.73 13.80; Si31 7.79 13.42 13.84; H159 7.49 6.15 16.89; Cl160 7.55 7.43 17.05"}, "notes_on_the_results": {"doubts": ["At the saddle none of the step's own bonds is clearly forming or breaking: each is either well beyond a bond's length or little changed by the unstable mode, in which H159 moves most. So it's either a very loose saddle or that of another motion on the way, such as a group's turning. Values that rest on it are this path's, and a better path may lie lower."]}, "run_times": ["relaxations with the learned potential PET-MAD and D3(BJ) (160 atoms): 44 s on 8 vCPUs (AMD EPYC).", "search for the step's paths with the learned potential PET-MAD and D3(BJ) (160 atoms): 2,712 s on 16 vCPUs (AMD EPYC).", "r²SCAN+rVV10 relaxation in our DFT code, with the learned potential PET-MAD choosing the steps, 4 runs (158 to 160 atoms): 81 to 252 s each on 16 vCPUs (AMD EPYC, Intel Xeon).", "r²SCAN+rVV10 single point in our DFT code, with a search for lower electronic states, 8 runs (158 to 160 atoms): 124 to 731 s each on 16 vCPUs (AMD EPYC, Intel Xeon).", "r²SCAN+rVV10 search for saddles and their ends in our DFT code, with the learned potential PET-MAD choosing the steps (160 atoms): 2,568 s on 16 vCPUs (Intel Xeon).", "r²SCAN+rVV10 relaxation of a molecule in our DFT code, with the learned potential PET-MAD choosing the steps (2 atoms): 18 s on 8 vCPUs (Intel Xeon).", "r²SCAN+rVV10 single point of a molecule in our DFT code, with a search for lower electronic states (2 atoms): 18 s on 8 vCPUs (AMD EPYC).", "rev-vdW-DF2 single point of a molecule in our DFT code, with a search for lower electronic states (2 atoms): 14 s on 8 vCPUs (AMD EPYC).", "RPBE single point of a molecule in our DFT code, with a search for lower electronic states (2 atoms): 6 s on 8 vCPUs (AMD EPYC).", "HSE06-D3(BJ) single point of a molecule in our DFT code, with a search for lower electronic states (2 atoms): 14 s on 8 vCPUs (AMD EPYC).", "rev-vdW-DF2 single point in our DFT code, with a search for lower electronic states (160 atoms): 91 s on 16 vCPUs (AMD EPYC).", "RPBE single point in our DFT code, with a search for lower electronic states (160 atoms): 78 s on 16 vCPUs (AMD EPYC).", "HSE06-D3(BJ) single point in our DFT code, with a search for lower electronic states (160 atoms): 21 s on one H200.", "rev-vdW-DF2 single points on 3 structures in our DFT code, with a search for lower electronic states (160 atoms): 288 s on 16 vCPUs (AMD EPYC).", "RPBE single points on 3 structures in our DFT code, with a search for lower electronic states (160 atoms): 219 s on 16 vCPUs (AMD EPYC).", "HSE06-D3(BJ) single points on 3 structures in our DFT code, with a search for lower electronic states (160 atoms): 69 s on one H200.", "r²SCAN+rVV10 force constants by finite differences in our DFT code, 4 runs (158 to 160 atoms): 845 to 1,540 s each on 16 vCPUs (AMD EPYC, Intel Xeon).", "r²SCAN+rVV10 force constants by finite differences in our DFT code (2 atoms): 49 s on 8 vCPUs (Intel Xeon).", "single points of a molecule or a capped cluster in HSE06-D3(BJ), ωB97M-V, r²SCAN+rVV10, in a triple-zeta basis, in our DFT code, 5 runs (2 to 25 atoms): 6 to 81 s each on 8 vCPUs (Intel Xeon).", "CCSD(T) of a molecule or a capped cluster in a triple-zeta basis, with MP2 in a quadruple-zeta one, in our DFT code, 4 runs (23 to 25 atoms): 133 to 318 s each on 32 vCPUs (AMD EPYC, Intel Xeon).", "CCSD(T) of a molecule or a capped cluster in a triple-zeta basis, with MP2 in a quadruple-zeta one, in our DFT code (2 atoms): 6 s on 8 vCPUs (Intel Xeon)."]}